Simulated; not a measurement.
{"material": "AlN with Mg on 8.33% of the cation sites and Ti on 8.33% of the cation sites, as a (0001) film at 0% biaxial strain", "wanted": "its permittivity, stiffness and piezoelectric constants", "series": ["AlN with 4 X on cation sites and 4 Ti on cation sites, in a cell of 48 formula units, as a film at 0% strain: the element X changes", "AlN with 4 Mg on cation sites and 4 X on cation sites, in a cell of 48 formula units, as a film at 0% strain: the element X changes", "AlN with n Mg on cation sites and n Ti on cation sites, in a cell of 48 formula units, as a film at 0% strain: the number n changes", "AlN with 4 Mg on cation sites and 4 Ti on cation sites, in a cell of 48 formula units, as a film: the strain changes"], "method": "Plane-wave PAW DFT in our DFT code, at 0 K, in a neutral periodic cell of 48 formula units, Al40Mg4Ti4N48, with a smooth cutoff centred at 570 eV (510 in HSE06). Structures were searched with the learned potential PET-MAD, and relaxed on the forces of r²SCAN+rVV10. The cations are in one fixed quasi-random arrangement. The film is a bulk cell with no surfaces, whose plane is held at this strain from the same composition's stress-free wurtzite phase (positive is tensile). Its height is free. Values in r²SCAN, PBEsol and LDA are each relaxed again in that functional, on its own lattice. Gaps are between the last filled and the first empty level on four k-points that include Γ, after a search for lower electronic states, and HSE06's are on the r²SCAN+rVV10 structures. Optical permittivities and Born charges are by perturbation theory, on k-points that our DFT code refines. The ions' harmonic response, the stiffness and the Berry phases are by finite differences on the k-point (¼, ¼, ¼).", "definitions": "Permittivities are relative and at fixed strain, stiffnesses are at fixed field, and piezoelectric constants are the proper ones. All are those of one domain, with no part from moving walls, hopping defects or a change of phase. Axis 3 is c, from a cation to the anion that it bonds along c, and the tensors are averaged about it. d33f = e33/C33 and e31f = e31 − e33·C13/C33 are a clamped film's, kt² = e33²/(e33² + ε₀·ε33·C33), and the sound speed is the longitudinal one at open circuit. Stiffnesses are the slopes of the stress in the strained state, and C13 is that of σ3. The effective polar frequency is that at which one vibration with all the Born charges' strength would give the ions' part of the permittivity. The shifts are means along axis 3, for a field or a strain along it, and linearity is tested only there. Coordinations are Hoppe's effective ones.", "known_errors": ["Mean errors of r²SCAN+rVV10 against measurements at room temperature, with marks that were set beforehand: undoped wurtzites' stiffness, 5% on 15 values (mark 10%); undoped wurtzites' piezoelectric constants, 17% on 6 values (mark 20%); undoped wurtzites' static permittivity, 8% on 5 values (mark 15%); AlScN's stiffness, 5% on 14 values (mark 10%) and 8% on 6 changes with doping (mark 50%); AlScN's piezoelectric constants e, 10% on 11 values (mark 20%) and 22% on 2 changes with doping (mark 50%); AlScN's piezoelectric constants d, 13% on 7 values (mark 30%); d33 in wurtzite alloys other than AlScN, 57% on 4 values (mark 30%), which misses; their gain in d33, 37% on 6 changes with doping (mark 50%); AlN alloys' coupling, 36% on 7 values (mark 30%) and 65% on 2 changes with doping (mark 50%), which misses; AlN alloys' sound speed, 6% on 5 values (mark 7%) and 20% on 3 changes with doping (mark 50%); AlN alloys' static permittivity, 19% on 8 values (mark 20%); wurtzites' optical permittivity, 12% on 11 values (mark 10%) and 37% on 5 changes with doping (mark 50%), which misses.", "For AlN and its alloys alone, the sizes were off by these amounts: static permittivity −35 to +15% (9 values); constants e −13 to +24% (14 values); constants d −22 to +28% (9 values); coupling −4 to +94% (7 values); stiffness −16 to +14% (19 values); optical permittivity −6 to −3% (3 values).", "Most alloys' measured values are films' or resonators', and laboratories differ by up to about half, so that error may not all be the method's. Strained films, GaN's piezoelectric constants and hosts other than AlN, GaN and ZnO weren't checked against measurements.", "Against denser k-meshes, in three alloys, the semilocal permittivities, stiffnesses and e33 moved by 0.2% at most, and the shears' e by under 2%.", "In 8 polar cells VASP, along our DFT code's patterns of shifts, differed on average by 12.6% in the ions' part of ε33, 1.2% in e33 and 0.3% in C33.", "In 12 nitride alloys, the standard deviation between two or three quasi-random arrangements was 0 to 8% in e33, 1 to 12% in d33f and 0 to 5% in ε33."], "phases": {"wurtzite": {"static_permittivity_33": {"r²SCAN+rVV10": 10.92, "r²SCAN": 10.94, "PBEsol": 11.77, "LDA": 11.51}, "static_permittivity_11": {"r²SCAN+rVV10": 8.55, "r²SCAN": 8.58, "PBEsol": 9.13, "LDA": 8.93}, "optical_permittivity_33": {"r²SCAN+rVV10": 4.9, "r²SCAN": 4.88, "PBEsol": 5.38, "LDA": 5.29}, "optical_permittivity_11": {"r²SCAN+rVV10": 4.58, "r²SCAN": 4.56, "PBEsol": 4.99, "LDA": 4.91}, "e33_C_per_m2": {"r²SCAN+rVV10": 1.83, "r²SCAN": 1.77, "PBEsol": 1.93, "LDA": 2.02}, "e31_C_per_m2": {"r²SCAN+rVV10": -0.6, "r²SCAN": -0.57, "PBEsol": -0.64, "LDA": -0.67}, "e15_C_per_m2": {"r²SCAN+rVV10": -0.27, "r²SCAN": -0.25, "PBEsol": -0.29, "LDA": -0.31}, "d33f_pm_per_V": {"r²SCAN+rVV10": 5.88, "r²SCAN": 5.68, "PBEsol": 6.79, "LDA": 6.83}, "e31f_C_per_m2": {"r²SCAN+rVV10": -1.28, "r²SCAN": -1.22, "PBEsol": -1.42, "LDA": -1.5}, "thickness_coupling_kt2_percent": {"r²SCAN+rVV10": 10.0, "r²SCAN": 9.4, "PBEsol": 11.2, "LDA": 11.9}, "C33_GPa": {"r²SCAN+rVV10": 312, "r²SCAN": 312, "PBEsol": 285, "LDA": 296}, "C11_GPa": {"r²SCAN+rVV10": 368, "r²SCAN": 367, "PBEsol": 342, "LDA": 358}, "C12_GPa": {"r²SCAN+rVV10": 142, "r²SCAN": 139, "PBEsol": 138, "LDA": 147}, "C13_GPa": {"r²SCAN+rVV10": 116, "r²SCAN": 113, "PBEsol": 115, "LDA": 122}, "C44_GPa": {"r²SCAN+rVV10": 112, "r²SCAN": 113, "PBEsol": 102, "LDA": 106}, "sound_speed_along_c_km_per_s": {"r²SCAN+rVV10": 10.24, "r²SCAN": 10.23, "PBEsol": 9.87, "LDA": 9.99}, "gap_eV": {"r²SCAN+rVV10": 2.28, "r²SCAN": 2.28, "PBEsol": 1.98, "LDA": 1.97, "HSE06": 3.21}, "lattice_constants_A": {"r²SCAN+rVV10": [3.147, 4.979], "r²SCAN": [3.151, 4.987], "PBEsol": [3.156, 4.983], "LDA": [3.131, 4.941]}, "what_explains_them_in_r²SCAN+rVV10": {"c_over_a": 1.582, "mean_u": 0.3849, "least_and_most_buckling_of_a_column_A": [0.44, 0.63], "volume_per_cation_site_A3": 21.35, "density_g_per_cm3": 3.306, "by_element": {"Al": {"coordination": 4.0, "bond_A": 1.891, "bader_charge_e": 2.5, "born_charge_11_33_e": [2.58, 2.74], "shift_against_N_pm_per_MV_per_cm": 0.24, "shift_against_N_pm_per_percent_of_strain": 0.97}, "Mg": {"coordination": 4.0, "bond_A": 2.043, "bader_charge_e": 1.69, "born_charge_11_33_e": [1.82, 2.12], "shift_against_N_pm_per_MV_per_cm": 0.25, "shift_against_N_pm_per_percent_of_strain": 1.36}, "Ti": {"coordination": 3.9, "bond_A": 1.923, "bader_charge_e": 2.05, "born_charge_11_33_e": [3.4, 3.86], "shift_against_N_pm_per_MV_per_cm": 0.34, "shift_against_N_pm_per_percent_of_strain": 1.96}, "N": {"coordination": 3.9, "bond_A": 1.902, "bader_charge_e": -2.39, "born_charge_11_33_e": [-2.58, -2.78]}}, "mean_stress_in_the_plane_GPa": 0.0, "effective_polar_frequency_11_33_per_cm": [650, 567], "ions'_part_of_the_permittivity_33": {"linear": 6.02, "between fields of ±1 MV/cm": 6.01}, "with_the_ions_clamped": {"e33_C_per_m2": -0.48, "C33_GPa": 434}, "ions'_part_of_e33_C_per_m2": {"linear": 2.31, "between strains of ±0.5%": 2.31}}}}, "changes": {"from": "AlN with Mg on 8.33% of the cation sites and Ti on 8.33% of the cation sites, stress-free", "the wurtzite phase's static permittivity along c": {"r²SCAN+rVV10": 0.0, "r²SCAN": 0.0, "PBEsol": 0.0, "LDA": 0.0, "methods_agree_on_the_sign": "too close to tell"}, "the wurtzite phase's e33, in C/m²": {"r²SCAN+rVV10": 0.0, "r²SCAN": 0.0, "PBEsol": 0.0, "LDA": 0.0, "methods_agree_on_the_sign": "too close to tell"}, "the wurtzite phase's d33 with its plane clamped, in pm/V": {"r²SCAN+rVV10": 0.0, "r²SCAN": 0.01, "PBEsol": 0.01, "LDA": 0.01, "methods_agree_on_the_sign": "too close to tell"}, "the wurtzite phase's thickness coupling kt², in %": {"r²SCAN+rVV10": 0.0, "r²SCAN": 0.0, "PBEsol": 0.1, "LDA": 0.0, "methods_agree_on_the_sign": "too close to tell"}, "the wurtzite phase's C33, in GPa": {"r²SCAN+rVV10": 0, "r²SCAN": 0, "PBEsol": 0, "LDA": 0, "methods_agree_on_the_sign": "too close to tell"}}, "r²SCAN+rVV10_structure_of_the_wurtzite_phase": {"cell_A": [[9.441, 0.0, 0.0], [0.0, 10.902, 0.0], [0.0, 0.0, 9.958]], "fractional_positions": {"Al": "0.9995 0.9992 0.9990; 0.1668 0.2478 0.9982; 0.0026 0.1637 0.2511; 0.1639 0.4101 0.2509; 0.9999 0.9990 0.5020; 0.1663 0.2464 0.5027; 0.9992 0.1661 0.7505; 0.1641 0.4129 0.7494; 0.0027 0.5005 0.9954; 0.1642 0.7523 0.9972; 0.0003 0.6680 0.2543; 0.1645 0.9217 0.2520; 0.9985 0.5011 0.5055; 0.1602 0.7557 0.5039; 0.9999 0.6682 0.7500; 0.1652 0.9185 0.7520; 0.3334 0.9988 0.9973; 0.5009 0.2506 0.9994; 0.3328 0.1671 0.2500; 0.4995 0.4088 0.2499; 0.4996 0.2450 0.5029; 0.3346 0.1626 0.7515; 0.3324 0.4969 0.0023; 0.4993 0.7517 0.9940; 0.5025 0.9255 0.2541; 0.5036 0.7562 0.5037; 0.4991 0.9175 0.7513; 0.8324 0.2493 0.9948; 0.6648 0.1628 0.2526; 0.6679 0.9989 0.5026; 0.8335 0.2458 0.5029; 0.6653 0.1664 0.7505; 0.8341 0.4170 0.7517; 0.6645 0.4994 0.9932; 0.8368 0.7517 0.9952; 0.8336 0.9224 0.2535; 0.6696 0.4997 0.5054; 0.8366 0.7530 0.5039; 0.6699 0.6690 0.7497; 0.8357 0.9172 0.7512", "Mg": "0.3323 0.0013 0.5002; 0.5012 0.4130 0.7487; 0.3325 0.6696 0.7526; 0.6674 0.0007 0.9956", "Ti": "0.3305 0.6688 0.2377; 0.3311 0.4980 0.4948; 0.8355 0.4142 0.2460; 0.6693 0.6697 0.2470", "N": "0.9989 0.0014 0.1907; 0.1643 0.2491 0.1895; 0.9993 0.1662 0.4413; 0.1575 0.4144 0.4402; 0.9994 0.0028 0.6918; 0.1654 0.2481 0.6932; 0.9994 0.1670 0.9420; 0.1671 0.4156 0.9422; 0.0038 0.5019 0.1907; 0.1604 0.7528 0.1920; 0.9983 0.6639 0.4424; 0.1540 0.9126 0.4366; 0.0000 0.4994 0.6943; 0.1549 0.7562 0.6904; 0.0011 0.6647 0.9427; 0.1650 0.9169 0.9452; 0.3327 0.0004 0.1928; 0.5017 0.2472 0.1923; 0.3318 0.1805 0.4357; 0.5077 0.4157 0.4414; 0.3310 0.9981 0.7044; 0.4990 0.2371 0.6880; 0.3334 0.1676 0.9447; 0.4975 0.4186 0.9562; 0.3310 0.4940 0.2011; 0.5025 0.7555 0.1915; 0.3327 0.6728 0.4358; 0.5111 0.9129 0.4392; 0.3204 0.4947 0.6769; 0.5120 0.7534 0.6890; 0.3313 0.6640 0.9666; 0.4899 0.9105 0.9399; 0.6692 0.0008 0.2014; 0.8343 0.2477 0.1914; 0.6687 0.1670 0.4427; 0.8346 0.4154 0.4391; 0.6697 0.9999 0.6945; 0.8344 0.2520 0.6920; 0.6669 0.1797 0.9378; 0.8351 0.4186 0.9462; 0.6641 0.4987 0.1914; 0.8377 0.7521 0.1918; 0.6696 0.6653 0.4384; 0.8347 0.9160 0.4439; 0.6792 0.5061 0.6904; 0.8350 0.7504 0.6923; 0.6681 0.6668 0.9459; 0.8456 0.9107 0.9382"}}, "run_times": ["one phase's search with PET-MAD, and its r²SCAN+rVV10 relaxations in our DFT code, 2 runs (96 atoms): 142 to 218 s each on 4 vCPUs (AMD EPYC).", "one phase's r²SCAN+rVV10 relaxations in our DFT code as a clamped film, with starts and steps from PET-MAD (96 atoms): 141 s on 4 vCPUs (AMD EPYC).", "r²SCAN+rVV10 relaxations and responses to fields and strains, for 1 phase, in our DFT code (96 atoms): 561 s on 16 vCPUs (AMD EPYC).", "the phases relaxed again in r²SCAN, in our DFT code, with steps from PET-MAD (96 atoms): 66 s on 8 vCPUs (AMD EPYC).", "r²SCAN relaxations and responses to fields and strains, for 1 phase, in our DFT code (96 atoms): 494 s on 16 vCPUs (Intel Xeon).", "the phases relaxed again in PBEsol, in our DFT code, with steps from PET-MAD (96 atoms): 73 s on 8 vCPUs (Intel Xeon).", "PBEsol relaxations and responses to fields and strains, for 1 phase, in our DFT code (96 atoms): 494 s on 16 vCPUs (Intel Xeon).", "the phases relaxed again in LDA, in our DFT code, with steps from PET-MAD (96 atoms): 76 s on 8 vCPUs (Intel Xeon).", "LDA relaxations and responses to fields and strains, for 1 phase, in our DFT code (96 atoms): 422 s on 16 vCPUs (Intel Xeon).", "HSE06 single points in our DFT code, with a search for lower electronic states (96 atoms): 363 s on 16 vCPUs (Intel Xeon)."]}